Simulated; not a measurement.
{"series": "A molecule breaks one of a surface atom's bonds (the etchant: HBr; the proton's relay: none; the surface: Ge(100)-(2×1), with one SH and one H on each dimer, and every SH on the same side of the row; the site: 2; the atom's end groups: (SH); the atom's bonds to the solid: 3; the kind of bond: one to the solid)", "what_changes": "the bond", "about": "These values are gathered from the members' own records, and the series may have further members that aren't given here. A pair of members is compared in the methods that have both. The methods disagree on it if two put it in opposite orders, each by more than any stated margin, and it's otherwise too close to tell if one is within that margin. Signs are counted likewise. A percentage is null where the mean size is within the margin. Agreement between methods doesn't show that they're right.", "quantities": [{"quantity": "the barrier from the lowest earlier minimum on the surface to the saddle, in eV", "methods_and_checks": [{"for": ["to *Ge (a back bond)"], "about": "Plane-wave PAW DFT on slabs in the DFT code, with no zero-point terms. A learned potential proposed the structures, r²SCAN+rVV10 converged them, and any other method is a single point on those. Where 17 saddles from the same search were set against experiments, mostly for small molecules on silicon and metals, r²SCAN+rVV10's energy from the gas was off by 0.38 eV on average (70% of their mean size), and too low in 16. Against seven measured activation energies of eliminations from silanes, halodisilanes and germanes in the gas, r²SCAN+rVV10 with zero-point terms was off by 0.18 eV on average (8%), and missed our mark on the changes between like reactions (0.28 eV off, or about 100% of their mean size). On those molecules ωB97M-V (7%) and CCSD(T) (5%) met our marks. The highest step of one atom's removal didn't predict the measured activation energies of eight whole etches of Si and SiO₂, and missed our mark. Three of those, all by halogens or their atoms, had a stage for which no path to a stable product was found, and the other five were off by 0.8 eV on average (about 80%). RPBE has no dispersion term, so can put a state that dispersion binds, as it does a large adsorbed molecule, far too high. The methods' agreement is therefore also counted without it. A value “on a cluster” is a hybrid's on the slab, corrected to the named method on a cluster that is cut from it, and so isn't independent of that hybrid's."}, {"for": ["to *GeH (a dimer bond)"], "about": "Plane-wave PAW DFT on slabs in the DFT code, with no zero-point terms. A learned potential proposed the structures, r²SCAN+rVV10 converged them, and any other method is a single point on those. Where 17 saddles from the same search were set against experiments, mostly for small molecules on silicon and metals, r²SCAN+rVV10's energy from the gas was off by 0.38 eV on average (70% of their mean size), and too low in 16. Against seven measured activation energies of eliminations from silanes, halodisilanes and germanes in the gas, r²SCAN+rVV10 with zero-point terms was off by 0.18 eV on average (8%), and missed our mark on the changes between like reactions (0.28 eV off, or about 100% of their mean size). On those molecules ωB97M-V (7%) and CCSD(T) (5%) met our marks. The highest step of one atom's removal didn't predict the measured activation energies of eight whole etches of Si and SiO₂, and missed our mark. Three of those, all by halogens or their atoms, had a stage for which no path to a stable product was found, and the other five were off by 0.8 eV on average (about 80%). RPBE has no dispersion term, so can put a state that dispersion binds, as it does a large adsorbed molecule, far too high. The methods' agreement is therefore also counted without it."}], "members": [{"member": "to *Ge (a back bond)", "r²SCAN+rVV10": 1.14, "HSE06-D3(BJ)": 1.21, "rev-vdW-DF2": 1.09, "RPBE": 1.47, "ωB97M-V on a cluster": 1.31}, {"member": "to *GeH (a dimer bond)", "note": "Its own record lists a doubt.", "r²SCAN+rVV10": 1.21, "HSE06-D3(BJ)": 1.31, "rev-vdW-DF2": 1.14, "RPBE": 1.45, "ωB97M-V": 1.43}], "agreement": {"margin": 0.03, "all methods but RPBE and ωB97M-V on a cluster": {"on_each_member's_sign": {"agree": 2, "disagree": 0}, "on_each_pair's_order": {"agree": 1, "disagree": 0}}, "all methods": {"on_each_member's_sign": {"agree": 2, "disagree": 0}, "on_each_pair's_order": {"agree": 0, "disagree": 0, "too_close_to_tell": 1}}, "HSE06-D3(BJ) against r²SCAN+rVV10": {"on_each_member's_sign": {"agree": 2, "disagree": 0}, "on_each_pair's_order": {"agree": 1, "disagree": 0}, "mean_difference": 0.085, "mean_absolute_difference_as_percent_of_the_mean_size": 7.2, "mean_absolute_difference_in_changes_between_members_as_percent_of_their_mean_size": 42.9}, "rev-vdW-DF2 against r²SCAN+rVV10": {"on_each_member's_sign": {"agree": 2, "disagree": 0}, "on_each_pair's_order": {"agree": 1, "disagree": 0}, "mean_difference": -0.06, "mean_absolute_difference_as_percent_of_the_mean_size": 5.1, "mean_absolute_difference_in_changes_between_members_as_percent_of_their_mean_size": 28.6}, "RPBE against r²SCAN+rVV10": {"on_each_member's_sign": {"agree": 2, "disagree": 0}, "on_each_pair's_order": {"agree": 0, "disagree": 0, "too_close_to_tell": 1}, "mean_difference": 0.285, "mean_absolute_difference_as_percent_of_the_mean_size": 24.3, "mean_absolute_difference_in_changes_between_members_as_percent_of_their_mean_size": 128.6}}}, {"quantity": "the largest rise on the whole way from the reactants to the products, any desorption included, in eV", "methods_and_checks": [{"for": ["to *Ge (a back bond)"], "about": "Plane-wave PAW DFT on slabs in the DFT code, with no zero-point terms. A learned potential proposed the structures, r²SCAN+rVV10 converged them, and any other method is a single point on those. Where 17 saddles from the same search were set against experiments, mostly for small molecules on silicon and metals, r²SCAN+rVV10's energy from the gas was off by 0.38 eV on average (70% of their mean size), and too low in 16. Against seven measured activation energies of eliminations from silanes, halodisilanes and germanes in the gas, r²SCAN+rVV10 with zero-point terms was off by 0.18 eV on average (8%), and missed our mark on the changes between like reactions (0.28 eV off, or about 100% of their mean size). On those molecules ωB97M-V (7%) and CCSD(T) (5%) met our marks. The highest step of one atom's removal didn't predict the measured activation energies of eight whole etches of Si and SiO₂, and missed our mark. Three of those, all by halogens or their atoms, had a stage for which no path to a stable product was found, and the other five were off by 0.8 eV on average (about 80%). RPBE has no dispersion term, so can put a state that dispersion binds, as it does a large adsorbed molecule, far too high. The methods' agreement is therefore also counted without it. A value “on a cluster” is a hybrid's on the slab, corrected to the named method on a cluster that is cut from it, and so isn't independent of that hybrid's."}, {"for": ["to *GeH (a dimer bond)"], "about": "Plane-wave PAW DFT on slabs in the DFT code, with no zero-point terms. A learned potential proposed the structures, r²SCAN+rVV10 converged them, and any other method is a single point on those. Where 17 saddles from the same search were set against experiments, mostly for small molecules on silicon and metals, r²SCAN+rVV10's energy from the gas was off by 0.38 eV on average (70% of their mean size), and too low in 16. Against seven measured activation energies of eliminations from silanes, halodisilanes and germanes in the gas, r²SCAN+rVV10 with zero-point terms was off by 0.18 eV on average (8%), and missed our mark on the changes between like reactions (0.28 eV off, or about 100% of their mean size). On those molecules ωB97M-V (7%) and CCSD(T) (5%) met our marks. The highest step of one atom's removal didn't predict the measured activation energies of eight whole etches of Si and SiO₂, and missed our mark. Three of those, all by halogens or their atoms, had a stage for which no path to a stable product was found, and the other five were off by 0.8 eV on average (about 80%). RPBE has no dispersion term, so can put a state that dispersion binds, as it does a large adsorbed molecule, far too high. The methods' agreement is therefore also counted without it."}], "members": [{"member": "to *Ge (a back bond)", "r²SCAN+rVV10": 1.14, "HSE06-D3(BJ)": 1.21, "rev-vdW-DF2": 1.09, "RPBE": 1.47, "ωB97M-V on a cluster": 1.31}, {"member": "to *GeH (a dimer bond)", "note": "Its own record lists a doubt.", "r²SCAN+rVV10": 1.21, "HSE06-D3(BJ)": 1.31, "rev-vdW-DF2": 1.14, "RPBE": 1.45, "ωB97M-V": 1.43}], "agreement": {"margin": 0.03, "all methods but RPBE and ωB97M-V on a cluster": {"on_each_member's_sign": {"agree": 2, "disagree": 0}, "on_each_pair's_order": {"agree": 1, "disagree": 0}}, "all methods": {"on_each_member's_sign": {"agree": 2, "disagree": 0}, "on_each_pair's_order": {"agree": 0, "disagree": 0, "too_close_to_tell": 1}}, "HSE06-D3(BJ) against r²SCAN+rVV10": {"on_each_member's_sign": {"agree": 2, "disagree": 0}, "on_each_pair's_order": {"agree": 1, "disagree": 0}, "mean_difference": 0.085, "mean_absolute_difference_as_percent_of_the_mean_size": 7.2, "mean_absolute_difference_in_changes_between_members_as_percent_of_their_mean_size": 42.9}, "rev-vdW-DF2 against r²SCAN+rVV10": {"on_each_member's_sign": {"agree": 2, "disagree": 0}, "on_each_pair's_order": {"agree": 1, "disagree": 0}, "mean_difference": -0.06, "mean_absolute_difference_as_percent_of_the_mean_size": 5.1, "mean_absolute_difference_in_changes_between_members_as_percent_of_their_mean_size": 28.6}, "RPBE against r²SCAN+rVV10": {"on_each_member's_sign": {"agree": 2, "disagree": 0}, "on_each_pair's_order": {"agree": 0, "disagree": 0, "too_close_to_tell": 1}, "mean_difference": 0.285, "mean_absolute_difference_as_percent_of_the_mean_size": 24.3, "mean_absolute_difference_in_changes_between_members_as_percent_of_their_mean_size": 128.6}}}, {"quantity": "the saddle's energy from the gas, in eV", "methods_and_checks": [{"for": ["to *Ge (a back bond)"], "about": "Plane-wave PAW DFT on slabs in the DFT code, with no zero-point terms. A learned potential proposed the structures, r²SCAN+rVV10 converged them, and any other method is a single point on those. Where 17 saddles from the same search were set against experiments, mostly for small molecules on silicon and metals, r²SCAN+rVV10's energy from the gas was off by 0.38 eV on average (70% of their mean size), and too low in 16. Against seven measured activation energies of eliminations from silanes, halodisilanes and germanes in the gas, r²SCAN+rVV10 with zero-point terms was off by 0.18 eV on average (8%), and missed our mark on the changes between like reactions (0.28 eV off, or about 100% of their mean size). On those molecules ωB97M-V (7%) and CCSD(T) (5%) met our marks. The highest step of one atom's removal didn't predict the measured activation energies of eight whole etches of Si and SiO₂, and missed our mark. Three of those, all by halogens or their atoms, had a stage for which no path to a stable product was found, and the other five were off by 0.8 eV on average (about 80%). RPBE has no dispersion term, so can put a state that dispersion binds, as it does a large adsorbed molecule, far too high. The methods' agreement is therefore also counted without it. A value “on a cluster” is a hybrid's on the slab, corrected to the named method on a cluster that is cut from it, and so isn't independent of that hybrid's."}, {"for": ["to *GeH (a dimer bond)"], "about": "Plane-wave PAW DFT on slabs in the DFT code, with no zero-point terms. A learned potential proposed the structures, r²SCAN+rVV10 converged them, and any other method is a single point on those. Where 17 saddles from the same search were set against experiments, mostly for small molecules on silicon and metals, r²SCAN+rVV10's energy from the gas was off by 0.38 eV on average (70% of their mean size), and too low in 16. Against seven measured activation energies of eliminations from silanes, halodisilanes and germanes in the gas, r²SCAN+rVV10 with zero-point terms was off by 0.18 eV on average (8%), and missed our mark on the changes between like reactions (0.28 eV off, or about 100% of their mean size). On those molecules ωB97M-V (7%) and CCSD(T) (5%) met our marks. The highest step of one atom's removal didn't predict the measured activation energies of eight whole etches of Si and SiO₂, and missed our mark. Three of those, all by halogens or their atoms, had a stage for which no path to a stable product was found, and the other five were off by 0.8 eV on average (about 80%). RPBE has no dispersion term, so can put a state that dispersion binds, as it does a large adsorbed molecule, far too high. The methods' agreement is therefore also counted without it."}], "members": [{"member": "to *Ge (a back bond)", "r²SCAN+rVV10": 0.78, "HSE06-D3(BJ)": 0.81, "rev-vdW-DF2": 0.74, "RPBE": 1.48, "ωB97M-V on a cluster": 1.03}, {"member": "to *GeH (a dimer bond)", "note": "Its own record lists a doubt.", "r²SCAN+rVV10": 0.85, "HSE06-D3(BJ)": 0.91, "rev-vdW-DF2": 0.8, "RPBE": 1.45, "ωB97M-V": 1.18}], "agreement": {"margin": 0.03, "all methods but RPBE and ωB97M-V on a cluster": {"on_each_member's_sign": {"agree": 2, "disagree": 0}, "on_each_pair's_order": {"agree": 1, "disagree": 0}}, "all methods": {"on_each_member's_sign": {"agree": 2, "disagree": 0}, "on_each_pair's_order": {"agree": 0, "disagree": 0, "too_close_to_tell": 1}}, "HSE06-D3(BJ) against r²SCAN+rVV10": {"on_each_member's_sign": {"agree": 2, "disagree": 0}, "on_each_pair's_order": {"agree": 1, "disagree": 0}, "mean_difference": 0.045, "mean_absolute_difference_as_percent_of_the_mean_size": 5.5, "mean_absolute_difference_in_changes_between_members_as_percent_of_their_mean_size": 42.9}, "rev-vdW-DF2 against r²SCAN+rVV10": {"on_each_member's_sign": {"agree": 2, "disagree": 0}, "on_each_pair's_order": {"agree": 1, "disagree": 0}, "mean_difference": -0.045, "mean_absolute_difference_as_percent_of_the_mean_size": 5.5, "mean_absolute_difference_in_changes_between_members_as_percent_of_their_mean_size": 14.3}, "RPBE against r²SCAN+rVV10": {"on_each_member's_sign": {"agree": 2, "disagree": 0}, "on_each_pair's_order": {"agree": 0, "disagree": 0, "too_close_to_tell": 1}, "mean_difference": 0.65, "mean_absolute_difference_as_percent_of_the_mean_size": 79.8, "mean_absolute_difference_in_changes_between_members_as_percent_of_their_mean_size": 142.9}}}, {"quantity": "the adsorption energy, in eV", "methods_and_checks": [{"for": ["to *Ge (a back bond)"], "about": "Plane-wave PAW DFT on slabs in the DFT code, with no zero-point terms. A learned potential proposed the structures, r²SCAN+rVV10 converged them, and any other method is a single point on those. Where 17 saddles from the same search were set against experiments, mostly for small molecules on silicon and metals, r²SCAN+rVV10's energy from the gas was off by 0.38 eV on average (70% of their mean size), and too low in 16. Against seven measured activation energies of eliminations from silanes, halodisilanes and germanes in the gas, r²SCAN+rVV10 with zero-point terms was off by 0.18 eV on average (8%), and missed our mark on the changes between like reactions (0.28 eV off, or about 100% of their mean size). On those molecules ωB97M-V (7%) and CCSD(T) (5%) met our marks. The highest step of one atom's removal didn't predict the measured activation energies of eight whole etches of Si and SiO₂, and missed our mark. Three of those, all by halogens or their atoms, had a stage for which no path to a stable product was found, and the other five were off by 0.8 eV on average (about 80%). RPBE has no dispersion term, so can put a state that dispersion binds, as it does a large adsorbed molecule, far too high. The methods' agreement is therefore also counted without it. A value “on a cluster” is a hybrid's on the slab, corrected to the named method on a cluster that is cut from it, and so isn't independent of that hybrid's."}, {"for": ["to *GeH (a dimer bond)"], "about": "Plane-wave PAW DFT on slabs in the DFT code, with no zero-point terms. A learned potential proposed the structures, r²SCAN+rVV10 converged them, and any other method is a single point on those. Where 17 saddles from the same search were set against experiments, mostly for small molecules on silicon and metals, r²SCAN+rVV10's energy from the gas was off by 0.38 eV on average (70% of their mean size), and too low in 16. Against seven measured activation energies of eliminations from silanes, halodisilanes and germanes in the gas, r²SCAN+rVV10 with zero-point terms was off by 0.18 eV on average (8%), and missed our mark on the changes between like reactions (0.28 eV off, or about 100% of their mean size). On those molecules ωB97M-V (7%) and CCSD(T) (5%) met our marks. The highest step of one atom's removal didn't predict the measured activation energies of eight whole etches of Si and SiO₂, and missed our mark. Three of those, all by halogens or their atoms, had a stage for which no path to a stable product was found, and the other five were off by 0.8 eV on average (about 80%). RPBE has no dispersion term, so can put a state that dispersion binds, as it does a large adsorbed molecule, far too high. The methods' agreement is therefore also counted without it."}], "members": [{"member": "to *Ge (a back bond)", "r²SCAN+rVV10": -0.36, "HSE06-D3(BJ)": -0.41, "rev-vdW-DF2": -0.34, "RPBE": 0.01, "ωB97M-V on a cluster": -0.27}, {"member": "to *GeH (a dimer bond)", "note": "Its own record lists a doubt.", "r²SCAN+rVV10": -0.36, "HSE06-D3(BJ)": -0.4, "rev-vdW-DF2": -0.34, "RPBE": 0.0, "ωB97M-V": -0.25}], "agreement": {"margin": 0.03, "all methods but RPBE and ωB97M-V on a cluster": {"on_each_member's_sign": {"agree": 2, "disagree": 0}, "on_each_pair's_order": {"agree": 0, "disagree": 0, "too_close_to_tell": 1}}, "all methods": {"on_each_member's_sign": {"agree": 0, "disagree": 0, "too_close_to_tell": 2}, "on_each_pair's_order": {"agree": 0, "disagree": 0, "too_close_to_tell": 1}}, "HSE06-D3(BJ) against r²SCAN+rVV10": {"on_each_member's_sign": {"agree": 2, "disagree": 0}, "on_each_pair's_order": {"agree": 0, "disagree": 0, "too_close_to_tell": 1}, "mean_difference": -0.045, "mean_absolute_difference_as_percent_of_the_mean_size": 12.5, "mean_absolute_difference_in_changes_between_members_as_percent_of_their_mean_size": null}, "rev-vdW-DF2 against r²SCAN+rVV10": {"on_each_member's_sign": {"agree": 2, "disagree": 0}, "on_each_pair's_order": {"agree": 0, "disagree": 0, "too_close_to_tell": 1}, "mean_difference": 0.02, "mean_absolute_difference_as_percent_of_the_mean_size": 5.6, "mean_absolute_difference_in_changes_between_members_as_percent_of_their_mean_size": null}, "RPBE against r²SCAN+rVV10": {"on_each_member's_sign": {"agree": 0, "disagree": 0, "too_close_to_tell": 2}, "on_each_pair's_order": {"agree": 0, "disagree": 0, "too_close_to_tell": 1}, "mean_difference": 0.365, "mean_absolute_difference_as_percent_of_the_mean_size": 101.4, "mean_absolute_difference_in_changes_between_members_as_percent_of_their_mean_size": null}}}, {"quantity": "the reaction energy, in eV", "methods_and_checks": [{"for": ["to *Ge (a back bond)"], "about": "Plane-wave PAW DFT on slabs in the DFT code, with no zero-point terms. A learned potential proposed the structures, r²SCAN+rVV10 converged them, and any other method is a single point on those. Where 17 saddles from the same search were set against experiments, mostly for small molecules on silicon and metals, r²SCAN+rVV10's energy from the gas was off by 0.38 eV on average (70% of their mean size), and too low in 16. Against seven measured activation energies of eliminations from silanes, halodisilanes and germanes in the gas, r²SCAN+rVV10 with zero-point terms was off by 0.18 eV on average (8%), and missed our mark on the changes between like reactions (0.28 eV off, or about 100% of their mean size). On those molecules ωB97M-V (7%) and CCSD(T) (5%) met our marks. The highest step of one atom's removal didn't predict the measured activation energies of eight whole etches of Si and SiO₂, and missed our mark. Three of those, all by halogens or their atoms, had a stage for which no path to a stable product was found, and the other five were off by 0.8 eV on average (about 80%). RPBE has no dispersion term, so can put a state that dispersion binds, as it does a large adsorbed molecule, far too high. The methods' agreement is therefore also counted without it. A value “on a cluster” is a hybrid's on the slab, corrected to the named method on a cluster that is cut from it, and so isn't independent of that hybrid's."}, {"for": ["to *GeH (a dimer bond)"], "about": "Plane-wave PAW DFT on slabs in the DFT code, with no zero-point terms. A learned potential proposed the structures, r²SCAN+rVV10 converged them, and any other method is a single point on those. Where 17 saddles from the same search were set against experiments, mostly for small molecules on silicon and metals, r²SCAN+rVV10's energy from the gas was off by 0.38 eV on average (70% of their mean size), and too low in 16. Against seven measured activation energies of eliminations from silanes, halodisilanes and germanes in the gas, r²SCAN+rVV10 with zero-point terms was off by 0.18 eV on average (8%), and missed our mark on the changes between like reactions (0.28 eV off, or about 100% of their mean size). On those molecules ωB97M-V (7%) and CCSD(T) (5%) met our marks. The highest step of one atom's removal didn't predict the measured activation energies of eight whole etches of Si and SiO₂, and missed our mark. Three of those, all by halogens or their atoms, had a stage for which no path to a stable product was found, and the other five were off by 0.8 eV on average (about 80%). RPBE has no dispersion term, so can put a state that dispersion binds, as it does a large adsorbed molecule, far too high. The methods' agreement is therefore also counted without it."}], "members": [{"member": "to *Ge (a back bond)", "note": "It's to the lowest product found. The path's own is +0.27 eV in r²SCAN+rVV10. ", "r²SCAN+rVV10": 0.08, "HSE06-D3(BJ)": 0.08, "rev-vdW-DF2": 0.1, "RPBE": 0.74, "ωB97M-V on a cluster": 0.1}, {"member": "to *GeH (a dimer bond)", "note": "Its own record lists a doubt. It's to the lowest product found. The path's own is -0.08 eV in r²SCAN+rVV10.", "r²SCAN+rVV10": -0.52, "HSE06-D3(BJ)": -0.6, "rev-vdW-DF2": -0.4, "RPBE": 0.35, "ωB97M-V": -0.65}], "agreement": {"margin": 0.03, "all methods but RPBE and ωB97M-V on a cluster": {"on_each_member's_sign": {"agree": 2, "disagree": 0}, "on_each_pair's_order": {"agree": 1, "disagree": 0}}, "all methods": {"on_each_member's_sign": {"agree": 1, "disagree": 1}, "on_each_pair's_order": {"agree": 1, "disagree": 0}}, "HSE06-D3(BJ) against r²SCAN+rVV10": {"on_each_member's_sign": {"agree": 2, "disagree": 0}, "on_each_pair's_order": {"agree": 1, "disagree": 0}, "mean_difference": -0.04, "mean_absolute_difference_as_percent_of_the_mean_size": 13.3, "mean_absolute_difference_in_changes_between_members_as_percent_of_their_mean_size": 13.3}, "rev-vdW-DF2 against r²SCAN+rVV10": {"on_each_member's_sign": {"agree": 2, "disagree": 0}, "on_each_pair's_order": {"agree": 1, "disagree": 0}, "mean_difference": 0.07, "mean_absolute_difference_as_percent_of_the_mean_size": 23.3, "mean_absolute_difference_in_changes_between_members_as_percent_of_their_mean_size": 16.7}, "RPBE against r²SCAN+rVV10": {"on_each_member's_sign": {"agree": 1, "disagree": 1}, "on_each_pair's_order": {"agree": 1, "disagree": 0}, "mean_difference": 0.765, "mean_absolute_difference_as_percent_of_the_mean_size": 255.0, "mean_absolute_difference_in_changes_between_members_as_percent_of_their_mean_size": 35.0}}}]}